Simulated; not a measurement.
{"formula": "SrAmHfTiO6", "space_group": "F-43m", "property": "optical response and colour of a metal", "method": {"name": "r²SCAN+U (U = 1.4 eV on Ti)", "program": "dft", "known_error": "In our tests on 21 metals, its reflectance near 633 nm missed the measured one by 4 percentage points in the median, but by 19 to 28 in copper, TiN and AuAl₂, and in an earlier test by 38 in VN."}, "notes": ["The spectrum is that of independent particles, without local fields or spin–orbit coupling. The free electrons' damping isn't calculated, but taken as 0.1 eV. The transitions between bands are smeared by 0.1 eV, and their lifetimes, which would smooth peaks and dips, are left out.", "A reflectance is a flat surface's at normal incidence, and the colour is that of its mirror reflection in daylight. They and ε are means over polarisations. The film is free-standing and has that mean ε, and the sunlight is AM1.5G. The sphere is far smaller than the wavelength, and a value for a range is a mean over photon energy.", "These are the figures of the magnetic order that is given, and can change much with that order. The plasma energy and colour can be far off if the moments are false. Correlation, which makes the electrons of a narrow f band heavier, is left out, so the real plasma energies are probably lower. r²SCAN+U misplaces the f levels of Am, so the transitions from or to them are unreliable.", "The remaining notes are on the crystal's structure and ground state.", "Nearly all the compounds of Am from which the hull is built are copies of like elements' compounds, so a missing competing phase is likelier than usual.", "A partly filled 5f shell has several states in r²SCAN, and a calculation can end in one that is up to 0.1 eV per atom above the lowest, with another gap and another ranking of the magnetic orders. In our tests against measurement, r²SCAN bound trivalent americium too weakly, by about 0.8 eV for each Am atom, and tetravalent by 0.4. So it can make americium divalent where it really isn't.", "The ground state's moments on americium are the spins alone, without the orbital moments that spin–orbit coupling brings. In trivalent americium, the usual kind, the orbital moment cancels the spin, so americium may really have no moment.", "r²SCAN puts the filled 5f levels of americium too high and the empty ones too low, which can close a gap, and then makes its magnetic order unreliable.", "r²SCAN+U can choose the wrong magnetic order, or give one to a crystal that really has none."], "caution": "Some of these results are doubtful; see the notes after them.", "values": {"unscreened_plasma_energy_of_free_electrons_eV": null, "lowest_plasmon_eV": null, "interband_onset_eV": null, "reflectance_percent": {"450 nm": 18, "550 nm": 15, "633 nm": 12, "650 nm": 12}, "permittivity_at_633_nm": {"ε1": 4.3, "ε2": 0.04}, "interband_ε2": {"0.5 eV": 4.9, "0.75 eV": 4.4, "1 eV": 6.0, "1.25 eV": 4.2, "1.5 eV": 1.3, "2 eV": 0.05, "3 eV": 1.0, "5 eV": 5.0}, "colour_CIELAB": {"L*": 45, "a*": -2, "b*": -7, "C*": 7}, "sunlight_absorbed_by_an_opaque_piece_percent": 83, "daylight_through_a_10_nm_film_percent": 94, "absorption_of_a_small_sphere_in_water_um2_per_um3": {"400 to 700 nm": 1.3, "700 to 1350 nm": 6.8}, "mean_interband_ε2_from_800_to_2500_nm": 4.2}, "structure": {"cell": {"a": 8.028}, "sites": [["Sr", "4a", 0, 0, 0], ["Am", "4b", 0.5, 0.5, 0.5], ["Hf", "4c", 0.25, 0.25, 0.25], ["Ti", "4d", 0.75, 0.75, 0.75], ["O", "24g", 0.506, 0.25, 0.25]], "relaxed_in": "r²SCAN+U (U = 1.4 eV on Ti)", "starting_structure": "a guess, made by putting other elements into another crystal's structure, with its cell estimated from like compounds, by learned potentials and a fit to DFT's volumes"}, "ground_state": {"method": "r²SCAN+U", "program": "dft", "energy_above_hull_meV_per_atom": 54, "magnetic_order": "ferromagnetic"}, "notes_on_the_results": {"notes": ["In this method it is a semimetal, whose few free carriers depend on how the Fermi level is smeared. Their plasma energy comes out about 0.4 eV, which is too rough to count as a value, and the plasmon gets none either.", "Up to 8 eV, the mean ε₂ of the transitions between bands has local peaks of 6.1 at 1.0 eV, 5.1 at 5.1 eV and 8.1 at 7.4 eV. It is already over 1 at 0.3 eV, the lowest energy that is looked at, so no onset is given. But it falls under 1 higher up. Counting only energies below 5 eV, it stays there longest from 1.56 eV, and that stretch ends at 2.89 eV.", "Between 0.5 and 5 eV, a small sphere of it in water absorbs with its most prominent peak at 1.28 eV, where its cross-section for each volume is 13 μm² per μm³ and ε is 1.4 + 3.6i. By 5 eV that cross-section has risen further, to 24. The sphere's plasmon needs ε₁ near −3.5 and a small ε₂.", "The remaining notes are on the crystal's structure and ground state.", "The crystal comes out as a metal with its U, which suits insulators: a U favours moments, and an order of charges or orbitals that would open a gap can be missed.", "Spin–orbit coupling takes the ground state's density of states at the Fermi level from 0.07 to 0.32 per eV per atom."]}, "run_times": {"this_property": ["r²SCAN+U single point with independent-particle optics (10 atoms, 864 k-points, 69 empty bands, k·p interpolation between the k-points, spin-polarised): 62 min on 4 vCPUs (Intel Xeon)."]}}